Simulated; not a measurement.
{"formula": "NiPd4AlAs", "space_group": "P4/mmm", "property": "Bader charges", "method": {"name": "r²SCAN, with Bader's analysis of the density", "program": "our DFT code", "known_error": "In our tests on over 100 crystals, our DFT code's and VASP's mean charges of an element differed by 0.01 e in the median, and by about 0.3 e at most, in perchlorates, where our DFT code's match a calculation with all the electrons."}, "notes": ["A Bader charge is not an oxidation state: in a salt it's usually smaller, and in an alloy it also counts how the atoms share the space.", "Our own script averages the atoms' charges, and gives any maximum of the density on a bond between two like atoms of a non-metal or metalloid to those atoms.", "Electrons between the atoms, as in an electride, count as an atom's unless the density has a maximum there."], "structure": {"cell": {"a": 3.934, "c": 6.65}, "sites": [["Ni", "1a", 0, 0, 0], ["Pd", "4i", 0, 0.5, 0.2618], ["Al", "1c", 0.5, 0.5, 0], ["As", "1b", 0, 0, 0.5]], "relaxed_in": "r²SCAN", "starting_structure": "a calculated one from the Open Quantum Materials Database"}, "values": {"mean_charges_e": {"Ni": -0.01, "Pd": -0.5, "Al": 1.92, "As": 0.08}, "mean_basin_volumes_Å3": {"Ni": 11.7, "Pd": 17.5, "Al": 6.2, "As": 15.1}}, "ground_state": {"method": "r²SCAN", "program": "our DFT code", "energy_above_hull_meV_per_atom": 35, "magnetic_order": "none"}, "run_times": {"this_property": ["Our DFT code, r²SCAN single point with Bader charges (7 atoms, 810 k-points): 18 s on 4 vCPUs (AMD EPYC)."]}}